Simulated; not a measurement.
{"formula": "Ag2BeGeSe4", "space_group": "I-4", "property": "effective masses", "method": {"name": "r²SCAN without spin–orbit coupling or phonons, as the bare bands' conductivity masses, averaged over each edge's carriers at 300 K", "program": "The DFT code and BoltzTraP2 26.3.1", "known_error": "In our tests against HSE06 with spin–orbit coupling, r²SCAN's mean masses were 8% off for the electrons of 12 semiconductors and 13% off for the holes of nine, which were mostly too light."}, "notes": ["A carrier's mass is the harmonic mean over directions.", "The distance to the next band is the least at one k-point, among the states within 0.1 eV of the edge.", "The remaining notes are on the crystal's structure and ground state.", "r²SCAN puts Cu's and Ag's filled d levels too high, so such a compound's gap is typically 0.6 to 1.1 eV too narrow, and can close."], "structure": {"cell": {"a": 5.936, "c": 10.445}, "sites": [["Ag", "2a", 0, 0, 0], ["Ag", "2c", 0, 0.5, 0.25], ["Be", "2b", 0, 0, 0.5], ["Ge", "2d", 0, 0.5, 0.75], ["Se", "8g", 0.2023, 0.2414, 0.6182]], "relaxed_in": "r²SCAN", "starting_structure": "a calculated one from the Alexandria database"}, "values": {"electron_mass_mₑ": 0.16, "electron_masses_by_direction_mₑ": {"in the ab plane": 0.16, "along c": 0.15}, "electron_density_of_states_mass_mₑ": 0.15, "effective_density_of_conduction_states_at_300_K_per_cm3": 1.5e+18, "conduction_bottom_at": "Γ", "distance_to_the_next_conduction_band_eV": 1.38, "hole_mass_mₑ": 0.72, "hole_masses_by_direction_mₑ": {"in the ab plane": 0.93, "along c": 0.49}, "hole_density_of_states_mass_mₑ": 0.88, "effective_density_of_valence_states_at_300_K_per_cm3": 2.1e+19, "valence_top_at": "Γ", "distance_to_the_next_valence_band_eV": 0.23}, "ground_state": {"method": "r²SCAN", "program": "dft", "energy_above_hull_meV_per_atom": 8, "magnetic_order": "none"}, "run_times": {"this_property": ["r²SCAN single point with band energies (8 atoms, 4×4×4 k-mesh, bands at 48 k-points): 16 s on 4 vCPUs (AMD EPYC).", "r²SCAN single point with band energies, 5 runs (8 atoms, 4×4×4 k-mesh): from 12 s (bands at 285 k-points) to 27 s (bands at 259 k-points) on 16 vCPUs, summing to 86 s.", "BoltzTraP2, band interpolation and Boltzmann transport (8 atoms, 4 bands, 816 irreducible k-points): 27 s on 4 vCPUs (Intel Xeon).", "Together these used 26 vCPU-minutes."]}}